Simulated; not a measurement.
{"formula": "Sr2Au2BiP", "space_group": "P-6m2", "property": "Mössbauer parameters", "of": {"nucleus": "197Au"}, "method": {"name": "r²SCAN+rVV10", "program": "dft", "known_error": "Those of linear gold(I) were 11 to 38% too small, and those of square-planar gold(III) up to 1.9 mm/s off, most of all where the measured one is near zero."}, "notes": ["Spin–orbit coupling is left out, which can move the gradients at and beside Au and Bi. In our tests it moved some heavy elements' by next to nothing, and Bi's in Bi₂Se₃ by over half.", "The line was fitted to shifts from −1.47 to +2.45 mm/s, so one outside that range may be further off."], "caution": "The crystal's structure or ground state is in some doubt; see the notes after the results.", "structure": {"cell": {"a": 4.622, "c": 8.519}, "sites": [["Sr", "2g", 0, 0, 0.2337], ["Au", "1c", "1/3", "2/3", 0], ["Au", "1f", "2/3", "1/3", 0.5], ["Bi", "1d", "1/3", "2/3", 0.5], ["P", "1e", "2/3", "1/3", 0]], "relaxed_in": "r²SCAN+rVV10", "starting_structure": "a calculated one from the Open Quantum Materials Database"}, "values": {"sites": {"Au1": {"isomer_shift_mm_per_s": null, "quadrupole_splitting_mm_per_s": 3.72, "Vzz_1e21_V_per_m2": 35.1, "asymmetry": 0, "Vzz_axis": "along c"}, "Au2": {"isomer_shift_mm_per_s": null, "quadrupole_splitting_mm_per_s": 4.17, "Vzz_1e21_V_per_m2": 39.3, "asymmetry": 0, "Vzz_axis": "along c"}}}, "ground_state": {"method": "r²SCAN+rVV10", "program": "dft", "energy_above_hull_meV_per_atom": 84, "magnetic_order": "none"}, "notes_on_the_results": {"notes": ["The parameters are for atoms at rest. Velocities are for the γ ray of 77.3 keV. The splitting has the sign of eQVzz, for the ground level's tabulated quadrupole moment Q of +547 mb (Stone, IAEA, INDC(NDS)-0833, 2021). A site's number counts its element's sites in the structure's order.", "At Au1 the isomer shift comes out as +2.74 mm/s.", "At Au2 the isomer shift comes out as +3.79 mm/s.", "By Löwdin's projections in the DFT code, Au1's d orbitals hold 9.66 electrons, and dxy + dx²−y² − (dxz + dyz)/2 − dz² is −0.06, with z along the axis of Vzz; Au2's d orbitals hold 9.69 electrons, and dxy + dx²−y² − (dxz + dyz)/2 − dz² is −0.05, with z along the axis of Vzz. These counts move charge from anions to cations, so they compare only between sites with like neighbours, and to about 0.03 electron. A positive imbalance makes Vzz more positive, but uneven p orbitals, which aren't counted, often outweigh it.", "The isomer shift is against a source in Pt, from the density at the nucleus by a straight line that is fitted to the measured shifts of 12 sites. It misses those by nearly a fifth of their range, so the shift isn't given as a value.", "The remaining notes are on the crystal's structure and ground state.", "The ground state's bands, in r²SCAN+rVV10, touch or overlap only slightly, and that functional can close a real gap."]}, "run_times": {"this_property": ["r²SCAN+rVV10 single point with electric field gradients (6 atoms, 3,000 k-points): 57 s on 4 vCPUs (Intel Xeon).", "r²SCAN+rVV10 single point with electric field gradients on a coarser k-mesh as a check (6 atoms, 1,568 k-points): 47 s on 4 vCPUs (Intel Xeon).", "r²SCAN+rVV10 single point (6 atoms, 320 k-points): 10 s on 4 vCPUs (AMD EPYC).", "Together these used 7.6 vCPU-minutes."]}}